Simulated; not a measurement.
{"formula": "MnNi2Pd", "space_group": "P4/mmm", "property": "optical response and colour of a metal", "method": {"name": "r²SCAN", "program": "dft", "known_error": "In our tests on 21 metals, its reflectance near 633 nm missed the measured one by 4 percentage points in the median, but by 19 to 28 in copper, TiN and AuAl₂, and in an earlier test by 38 in VN."}, "notes": ["The spectrum is that of independent particles, without local fields or spin–orbit coupling. The free electrons' damping isn't calculated, but taken as 0.1 eV. The transitions between bands are smeared by 0.1 eV, and their lifetimes, which would smooth peaks and dips, are left out.", "A reflectance is a flat surface's at normal incidence, and the colour is that of its mirror reflection in daylight. They and ε are means over polarisations. The film is free-standing and has that mean ε, and the sunlight is AM1.5G. The sphere is far smaller than the wavelength, and a value for a range is a mean over photon energy. The dip is the lowest clear local minimum from 390 to 750 nm, and its place is only rough.", "These are the figures of the magnetic order that is given, and can change much with that order. The plasma energy and colour can be far off if the moments are false.", "The lowest plasmon is taken as the first energy at which ε₁ rises through zero with an ε₂ under 2, or under 5 if that zero is sharp. The strongest peak of energy loss can lie far higher. Over 8 eV ε₁ often grazes zero, so the plasmon can be many eV wide, and another zero could have counted. Its energy hasn't been tested against measurement.", "The remaining notes are on the crystal's structure and ground state.", "r²SCAN can give a metal moments that are too large, or that the real one lacks, and can choose the wrong order."], "values": {"unscreened_plasma_energy_of_free_electrons_eV": 5.9, "least_unscreened_plasma_energy_over_polarisations_eV": 5.82, "polarisation_of_plasmon_and_onset": "none, as they are those of the mean ε", "lowest_plasmon_eV": 10.12, "interband_onset_eV": null, "reflectance_percent": {"450 nm": 59, "550 nm": 60, "633 nm": 55, "650 nm": 53}, "permittivity_at_633_nm": {"ε1": 5.4, "ε2": 26}, "dip_in_reflectance": {"wavelength_nm": 700, "reflectance_percent": 50}, "interband_ε2": {"0.5 eV": 15, "0.75 eV": 29, "1 eV": 36, "1.25 eV": 26, "1.5 eV": 21, "2 eV": 26, "3 eV": 17, "5 eV": 5.2}, "colour_CIELAB": {"L*": 81, "a*": -4, "b*": -1, "C*": 4}, "sunlight_absorbed_by_an_opaque_piece_percent": 38, "daylight_through_a_10_nm_film_percent": 16, "width_of_hyperbolic_range_eV": 0.0, "absorption_of_a_small_sphere_in_water_um2_per_um3": {"400 to 700 nm": 12, "700 to 1350 nm": 5.7}, "mean_interband_ε2_from_800_to_2500_nm": 27}, "structure": {"cell": {"a": 3.693, "c": 3.658}, "sites": [["Mn", "1a", 0, 0, 0], ["Ni", "2e", 0, 0.5, 0.5], ["Pd", "1c", 0.5, 0.5, 0]], "relaxed_in": "r²SCAN", "starting_structure": "a calculated one from the Alexandria database"}, "ground_state": {"method": "r²SCAN", "program": "dft", "energy_above_hull_meV_per_atom": 61, "magnetic_order": "ferromagnetic"}, "notes_on_the_results": {"notes": ["The free electrons' plasma energy is 5.90 eV (5.9 across c and 5.8 along c). The mean ε₁ first rises through zero at 1.67 eV, but with an ε₂ of 19 that is too damped to count as a plasmon. The lowest zero that is sharp, or has little loss, is the plasmon at 10.12 eV.", "Up to 8 eV, the mean ε₂ of the transitions between bands has local peaks of 37 at 1.0 eV and 28 at 2.2 eV. It is already over 1 at 0.3 eV, the lowest energy that is looked at, so no onset is given. A clear window, in which it stays under 1 just above the plasmon, is looked for only where the plasmon lies under 5 eV.", "Between 0.5 and 5 eV, a small sphere of it in water absorbs with its most prominent peak at 1.68 eV, where its cross-section for each volume is 9.2 μm² per μm³ and ε is −0.72 + 19i for the polarisation that absorbs most. By 5 eV that cross-section has risen further, to 98. The sphere's plasmon needs ε₁ near −3.5 and a small ε₂.", "From 2.09 eV to 2.26 eV, ε₁ is negative for one polarisation and positive for another. But to count as hyperbolic it has to be larger in size than ε₂ in both, and no such range is 0.05 eV wide. Within that stretch it comes nearest at 2.15 eV, where ε is 3.1 + 27i across c and −3.5 + 30i along c."]}, "run_times": {"this_property": ["r²SCAN single point with independent-particle optics (4 atoms, 4,056 k-points, 2,028-point k-mesh for the optics, 75 bands, k·p interpolation between the k-points, spin-polarised): 3.2 min on 4 vCPUs (Intel Xeon)."]}}